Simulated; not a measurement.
{"formula": "Y6CrGe2S14", "space_group": "P1", "property": "band gap and magnetic moments under pressure", "method": {"name": "r²SCAN, from cells of slightly less and more volume with the shape and atoms relaxed, at 0 K", "program": "dft", "known_error": "In our tests of r²SCAN on nine mostly stiff crystals without moments, the gap's dE/d ln V was on average 1.0 eV from the measured one and its dE/dP 7 meV per GPa, though a soft crystal's error per GPa can be many times that, and those tests say nothing of a magnet's slopes."}, "notes": ["The remaining notes are on the crystal's structure and ground state.", "r²SCAN can choose the wrong magnetic order, or give one to a crystal that really has none."], "caution": "Some of these results are doubtful; see the notes after them.", "structure": {"cell": {"a": 5.9, "b": 9.682, "c": 9.78, "alpha": 60.57, "beta": 89.5, "gamma": 89.98}, "sites": [["Y", "1a", 0, 0, 0], ["Y", "1a", 0.0004, 0.9202, 0.5783], ["Y", "1a", 0.0026, 0.4939, 0.0763], ["Y", "1a", 0.5039, 0.362, 0.8505], ["Y", "1a", 0.5087, 0.2763, 0.4364], ["Y", "1a", 0.5094, 0.779, 0.3577], ["Cr", "1a", 0.3128, 0.1412, 0.2108], ["Ge", "1a", 0.4225, 0.8067, 0.8828], ["Ge", "1a", 0.9317, 0.47, 0.5489], ["S", "1a", 0.0657, 0.2926, 0.9568], ["S", "1a", 0.0815, 0.2363, 0.3593], ["S", "1a", 0.0822, 0.8984, 0.3154], ["S", "1a", 0.2633, 0.7144, 0.1184], ["S", "1a", 0.2648, 0.0436, 0.7412], ["S", "1a", 0.265, 0.6601, 0.7917], ["S", "1a", 0.3034, 0.4736, 0.5462], ["S", "1a", 0.5479, 0.3837, 0.118], ["S", "1a", 0.5502, 0.0424, 0.0682], ["S", "1a", 0.5648, 0.983, 0.476], ["S", "1a", 0.7718, 0.233, 0.6918], ["S", "1a", 0.7723, 0.6196, 0.6365], ["S", "1a", 0.7761, 0.5615, 0.3134], ["S", "1a", 0.795, 0.8029, 0.8873]], "relaxed_in": "r²SCAN", "starting_structure": "a calculated one from the Alexandria database"}, "values": {"gap_slope_with_pressure_meV_per_GPa": -3.6, "gap_slope_with_log_volume_eV": 0.22, "least_direct_gap_slope_with_log_volume_eV": null, "log_moment_slope_with_log_volume": 0.05, "hydrostatic_bulk_modulus_GPa": 61.8}, "ground_state": {"method": "r²SCAN", "program": "dft", "energy_above_hull_meV_per_atom": 16, "band_gap_eV": 0.62, "magnetic_order": "antiferromagnetic"}, "notes_on_the_results": {"notes": ["With 2% less and more volume (steps of 0.02 in ln V), and the shape and atoms relaxed, in the same magnetic order, the pressure changes by +1.27 and −1.20 GPa, which is a bulk modulus of 61.8 GPa. Each 1% of volume changes a by 0.77%, b by 0.11% and c by 0.13%, and the angles too.", "The r²SCAN gap changes by −5 meV when squeezed and by +4 meV when stretched, so dE/d ln V is 0.22 eV and dE/dP is −3.6 meV per GPa.", "The least direct gap changes by −5 meV when squeezed and by −25 meV when stretched. Those make no single slope. The squeezed side alone gives a dE/d ln V of 0.25 eV and the stretched side −1.26, and neither counts as a result.", "The integral of the spin density's size, which is 0.19 μB per atom, changes by −0.09% when squeezed and by +0.10% when stretched, so d ln m/d ln V is 0.05.", "A slope of under 1 eV in the volume is within the method's error, so even its sign is unsure.", "The remaining notes are on the crystal's structure and ground state.", "The crystal's relaxation began in space group P3 with 23 atoms in the primitive cell, and didn't keep that symmetry.", "Without a U, the gap in r²SCAN of a compound with moments on an open d shell can be several times too narrow."]}, "run_times": {"this_property": ["r²SCAN relaxation in a fixed cell, 11 runs (46 atoms, 48 k-points, spin-polarised): from 2.3 min (3 steps) to 5.1 min (6 steps) on 16 vCPUs (AMD EPYC), summing to 38 min.", "r²SCAN single point with band energies, 3 runs (46 atoms, 48 k-points, bands at 74 k-points, spin-polarised): 4.1 to 4.7 min each on 16 vCPUs (AMD EPYC), summing to 13 min.", "Together these used 14 vCPU-hours."]}}